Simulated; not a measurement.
{"formula": "MgAl2Se4", "space_group": "R-3m", "property": "quasiparticle band gap", "method": {"name": "G₀W₀ from r²SCAN, without phonons or spin–orbit coupling, but for the values that name the coupling", "program": "dft", "known_error": "In our tests on 44 semiconductors without heavy atoms, none an oxide, G₀W₀ from r²SCAN missed the measured band gap by 0.15 eV on average, and was more often too wide."}, "notes": ["For the gap with spin–orbit coupling, each band edge is moved as the coupling moves it in r²SCAN.", "Excitons absorb light below this gap: by some tens of meV in a covalent semiconductor, by up to several tenths of an eV in an oxide, and by 1 to 4 eV where molecular ions or separate groups, such as NO₂⁻ or VO₄³⁻, hold them.", "The DFT code gives the quasiparticle levels, and our own scripts extrapolate them in plane waves and k-points and interpolate them onto a denser mesh of k-points.", "Coordinates of k are in the reciprocal axes of the conventional cell."], "caution": "Some of these results are doubtful; see the notes after them.", "values": {"band_gap_eV": 2.87, "gap_type": "direct, or nearly so", "valence_top_at": "Γ", "conduction_bottom_at": "Γ", "least_direct_gap_eV": 2.87, "numerical_error_eV": 0.06, "quasiparticle_weight_at_valence_top": 0.79, "quasiparticle_weight_at_conduction_bottom": 0.81, "gap_between_the_same_states_in_r²SCAN_eV": 1.78, "gap_between_the_same_states_with_bare_exchange_eV": 8.1, "band_gap_with_spin_orbit_eV": 2.74, "gap_type_with_spin_orbit": "direct", "least_direct_gap_with_spin_orbit_eV": 2.74}, "structure": {"cell": {"a": 3.875, "c": 38.693}, "sites": [["Mg", "3a", 0, 0, 0], ["Al", "6c", 0, 0, 0.2372], ["Se", "6c", 0, 0, 0.1234], ["Se", "6c", 0, 0, 0.2962]], "relaxed_in": "r²SCAN+rVV10", "starting_structure": "a calculated one from the Materials Project"}, "ground_state": {"method": "r²SCAN+rVV10", "program": "dft", "energy_above_hull_meV_per_atom": 23, "band_gap_eV": 1.74, "magnetic_order": "none"}, "notes_on_the_results": {"notes": ["G₀W₀ starts from r²SCAN without rVV10, whose gap on this structure is 1.78 eV.", "Other k-points, in another valley or along a flat band, lie so near an edge in energy that whether the gap is direct is too close to tell. Taken at face value, the valence band is 0.02 eV lower at a point near k = (0.08, 0, 1.33) than at Γ.", "On 50 k-points, with the screening and the empty bands cut off at 100 eV, G₀W₀'s gap is an unconverged 2.77 eV. Extrapolating the mesh, from 16 and 50 points, changes that by +0.01 eV. Extrapolating the basis, by runs with harder PAW files and cutoffs of up to 260 eV on a coarser mesh, and by a remainder that is fitted to higher cutoffs in small cells, changes it by +0.08 eV. The numerical error is about ±0.06 eV, mostly from the basis.", "The remaining notes are on the crystal's structure and ground state.", "The crystal lies 23 meV per atom above another structure of this formula, one built by analogy with a form of ZnAl₂Se₄, in space group I-4."]}, "run_times": {"this_property": ["G₀W₀@r²SCAN quasiparticle energies with their ground state, 6 runs (7 atoms): from 9 s (4 k-points, 421 bands, 100 eV screening cutoff) to 38 s (4 k-points, 1,645 bands, 260 eV screening cutoff) on 4 vCPUs (AMD EPYC), summing to 1.9 min.", "r²SCAN+rVV10 single point with band energies (7 atoms, 64 k-points, bands at 8 k-points): 3 s on 4 vCPUs (Intel Xeon 6975P-C).", "r²SCAN single point, 2 runs (7 atoms): 10 s (256 k-points) and 11 s (64 k-points) on 4 vCPUs.", "r²SCAN single point with band energies, 2 runs (7 atoms, 64 k-points): 8 s (bands at 3 k-points) and 9 s (bands at 59 k-points) on 4 vCPUs (AMD EPYC).", "r²SCAN+SOC single point with band energies (7 atoms, 64 k-points, with a search for the band edges over many further k-points): 10 s on 16 vCPUs (AMD EPYC).", "Together these used 13 vCPU-minutes."]}}